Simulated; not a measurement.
{"formula": "NaTaVO5", "space_group": "C2/c", "property": "orbital make-up of the electronic states", "method": {"name": "r²SCAN+U (U = 1 eV on V), with Löwdin's projections of the states", "program": "our DFT code", "known_error": "In our tests on eleven compounds of Cr to Ni, VASP's U, which acts on other orbitals than our DFT code's, gave the d states 1 to 9 points more of the valence edge, in one made the lowest empty state another band's, and moved the d states' centre up by up to 0.4 eV and the anion's p down by up to 0.6 in the five where those were compared, while another choice of orbitals often changes a share by 10 to 60% of itself."}, "notes": ["Our DFT code projects the states on free atoms' orbitals, made orthogonal by Löwdin's method, and our own script averages over energy, so counts and shares are approximate.", "A shell's centre is the mean energy of the middle 80% of its filled states, over all its element's atoms, and its marks are the means around their 10% and 90% points. Its count includes its share of the bonds, so a formally empty shell has one too.", "What a shell has below the lowest energy that is counted, as in the 2s bands of N, O and F, is left out, so its count can be short.", "Energies are from the valence-band top, and states are counted down to −12 eV. A shell may have gaps between its marks, so its centre is a mean and needn't be a level. Weight in a distant band can pull a mark far out, and the centre too.", "The U lowers the filled states of the shell that it acts on and raises the empty ones, so these figures depend on its size.", "The shares of the highest filled and the lowest empty state are means over any states that are degenerate with them. Those within 0.3 eV can differ, since a flatter band nearby can outweigh that state.", "The rest of the states lies in shells that aren't named, such as most elements' outer s, or in no orbital, as between the atoms. Most metals' empty p shells aren't projected on, so their neighbours' counts and shares take in part of that weight.", "These states are calculated without spin–orbit coupling, which would split Ta 5d.", "The remaining notes are on the crystal's structure and ground state.", "r²SCAN+U can choose the wrong magnetic order, or give one to a crystal that really has none.", "A U can give moments to a compound with one d electron that really has none, as it does the metal SrVO₃, and VO₂, whose ions really pair."], "caution": "The crystal's structure or ground state is in some doubt; see the notes after the results.", "values": {"filled_shells": {"Ta 5d": {"electrons_per_atom": 2.3, "centre_eV": -5.78, "lower_mark_eV": -6.8, "upper_mark_eV": -3.8}, "V 3d": {"electrons_per_atom": 3.0, "centre_eV": -4.17, "lower_mark_eV": -6.5, "upper_mark_eV": -0.1}, "O 2p": {"electrons_per_atom": 4.9, "centre_eV": -4.38, "lower_mark_eV": -6.4, "upper_mark_eV": -2.7}}, "shares_within_0.3_eV_of_the_valence_band_top_percent": {"V 3d": 64, "O 2p": 28, "Ta 5d": 5, "the rest": 3}, "shares_within_0.3_eV_of_the_conduction_band_bottom_percent": {"V 3d": 64, "O 2p": 17, "Ta 5d": 16, "the rest": 3}, "shares_of_the_highest_filled_state_percent": {"V 3d": 63, "O 2p": 30, "Ta 5d": 4, "the rest": 3}, "shares_of_the_lowest_empty_state_percent": {"V 3d": 63, "Ta 5d": 23, "O 2p": 12, "the rest": 3}}, "structure": {"cell": {"a": 6.742, "b": 9.106, "c": 7.418, "beta": 112.99}, "sites": [["Na", "4e", 0, 0.3246, 0.25], ["Ta", "4a", 0, 0, 0], ["V", "4e", 0, 0.6767, 0.25], ["O", "4e", 0, 0.0672, 0.25], ["O", "8f", 0.0902, 0.2008, 0.6089], ["O", "8f", 0.1904, 0.4456, 0.9154]], "relaxed_in": "r²SCAN+U (U = 1 eV on V)", "starting_structure": "a calculated one from the Alexandria database"}, "ground_state": {"method": "r²SCAN+U", "program": "our DFT code", "energy_above_hull_meV_per_atom": 62, "magnetic_order": "antiferromagnetic"}, "notes_on_the_results": {"notes": ["The remaining notes are on the crystal's structure and ground state.", "The electrons with a U may settle in several states, and this is the lowest that a search found in this cell."]}, "run_times": {"this_property": ["Our DFT code, r²SCAN+U single point with density of states (16 atoms, 180 k-points, 968-point k-mesh for the density of states, spin-polarised): 2.7 min on 16 vCPUs (Intel Xeon)."]}}